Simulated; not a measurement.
{"formula": "NaPb2RhO6", "space_group": "R3", "property": "band gap", "method": {"name": "HSE06, without phonons or spin–orbit coupling, but for the values that name the coupling", "program": "dft", "known_error": "In our tests HSE06 closed several narrow gaps, of up to 0.3 eV, and an optical one of 0.75 eV. A zero can also be false where the real crystal has a lower symmetry."}, "notes": ["The calculation keeps the crystal's symmetry, so it could miss a gap that needs orbitals or charges to order, or atoms to pair."], "values": {"band_gap_eV": 0.0, "band_gap_with_spin_orbit_eV": 0.0}, "structure": {"cell": {"a": 5.547, "c": 14.693}, "sites": [["Na", "3a", 0, 0, 0], ["Pb", "3a", 0, 0, 0.214], ["Pb", "3a", 0, 0, 0.7275], ["Rh", "3a", 0, 0, 0.5188], ["O", "9b", 0.0412, 0.3383, 0.1141], ["O", "9b", 0.0594, 0.6699, 0.2704]], "relaxed_in": "r²SCAN", "starting_structure": "a calculated one from the Alexandria database"}, "ground_state": {"method": "r²SCAN", "program": "dft", "energy_above_hull_meV_per_atom": 55, "band_gap_eV": 0.0, "band_gap_with_spin_orbit_eV": 0.0, "magnetic_order": "none"}, "notes_on_the_results": {"notes": ["The valence and conduction bands overlap, by at least 0.03 eV.", "When HSE06 is made self-consistent with spin–orbit coupling, any gap is still under 0.05 eV."]}, "run_times": {"this_property": ["HSE06 single point with band energies (10 atoms, 5×5×5 k-mesh, bands at 4 k-points): 17 s on 16 vCPUs (AMD EPYC).", "HSE06 single point (10 atoms, 5×5×5 k-mesh): 21 s on 16 vCPUs (Intel Xeon).", "HSE06+SOC single point with band energies (10 atoms, 5×5×5 k-mesh, bands at 2 k-points): 7.7 min on 16 vCPUs (Intel Xeon).", "Together these used 2.2 vCPU-hours."]}}